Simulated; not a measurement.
{"formula": "Sc2TeSe2", "space_group": "Immm", "property": "point defect", "of": {"defect": "Zr on Sc's site"}, "method": {"name": "HSE06 supercell at one k-point, with the atoms held where r²SCAN+rVV10 left them after a search in PBEsol, and corrected for its size", "program": "VASP 6.6.1, with our DFT code for the band gap and the permittivities, and pydefect 0.10.1 for the correction"}, "notes": ["Charges from +1 to −1 were calculated, in a supercell of 50 atoms whose images lie 11.4 Å apart. There, at one mean-value k-point, away from Γ, VASP relaxed ten defect structures with PBEsol, and then, with r²SCAN+rVV10, the best at each charge that the defect held. A relaxation stops, often at its first step in the second functional, once it is predicted to gain under 4 meV more in the first or 8 meV in the second, and that gain is counted. One that runs out of steps may have up to 50 meV left. The size correction (after Kumagai and Oba) uses a static permittivity of 17 to 25 by axis.", "Only the nearest neighbours are listed, so longer bonds may be left out.", "The remaining notes are on the crystal's structure and ground state.", "Without spin–orbit coupling, a narrow gap in r²SCAN+rVV10 of a compound of Sb, Te, Hg or Tl can be too wide as well as too narrow.", "With spin–orbit coupling a gap in r²SCAN+rVV10 is usually too narrow, so it needn't be nearer the real one than the gap without."], "caution": "Some of these results are doubtful; see the notes after them.", "structure": {"cell": {"a": 3.96, "b": 5.354, "c": 12.522}, "sites": [["Sc", "4i", 0, 0, 0.1687], ["Te", "2b", 0, 0.5, 0.5], ["Se", "4j", 0.5, 0, 0.3142]], "relaxed_in": "r²SCAN+rVV10", "starting_structure": "a calculated one, made by putting other elements into a structure from the Materials Project or the Crystallography Open Database and relaxing it with the learned potential PET-OMat"}, "values": {"host_band_gap_eV": 1.34, "stable_charges": [1, 0], "transition_levels": [{"charges": "+1/0", "above_valence_band_eV": 1.24, "below_conduction_band_eV": 0.1}]}, "ground_state": {"method": "r²SCAN+rVV10", "program": "our DFT code", "energy_above_hull_meV_per_atom": 33, "magnetic_order": "none"}, "notes_on_the_results": {"notes": ["VASP then ran HSE06 on three of the defect's structures and on the perfect cell, with the atoms held. Those are the states that were stable in r²SCAN or might become so, with any other spin that lay lowest in PBEsol but that neither of the two could hold, and the hybrid hasn't tested any other charge. The valence-band top is the perfect cell's highest level, moved by r²SCAN's step from its k-point to the true top, and the gap of 1.3 eV is HSE06's by our DFT code. These values leave out spin–orbit coupling, which narrows the ground state's gap by 0.15 eV.", "As the Fermi level rises through the gap, the defect's charge goes from +1 to 0. (+1/0) lies 1.24 eV above the valence-band top and 0.10 eV below the conduction-band bottom. No negative state was found to be stable in the gap (though the crossing (0/−1) lies only 0.22 eV inside the conduction band).", "Counting from the valence-band top, the study from r²SCAN+rVV10's energies, in the same gap, has (+1/0) at 1.09 eV.", "At a charge of +1, it has 4 Se at 2.68 to 2.70 Å and 2 Te at 2.88 Å, where Sc had 4 Se at 2.69 Å and 2 Te at 2.90 Å. At a charge of 0, with one unpaired electron and 53% of the atoms' spin on one Zr, it has 4 Se at 2.68 to 2.71 Å and 2 Te at 2.90 to 2.95 Å, where Sc had 4 Se at 2.69 Å and 2 Te at 2.90 Å.", "Where Zr has a partly filled d or f shell, its levels are less sure, since its structures and spins come from semilocal functionals, and a hybrid too can misplace such a shell. At a charge of −1 the extra electrons spread widely from each of the search's usual starting structures that settled in PBEsol, whose conduction band lies too low. So four distorted starting structures were relaxed again at a k-point where that band lies 0.24 eV higher. None gave a settled structure with those electrons localised in the gap. A DX centre isn't ruled out."], "on_the_method": {"known_error": "Twenty donors' levels were 0.13 eV from measured ones on average, but the eight deeper than 0.1 eV were 0.3 off and the worst 1.2."}}, "run_times": {"this_property": ["Our DFT code, r²SCAN single point, 2 runs (5 atoms): 7 s (72 k-points) and 12 s (320 k-points) on 4 vCPUs (AMD EPYC).", "Our DFT code, r²SCAN single point with band energies, 2 runs (5 atoms, 72 k-points): 8 s (bands at 28 k-points) and 10 s (bands at 78 k-points) on 4 vCPUs (AMD EPYC).", "Our DFT code, HSE06 single point with band energies (5 atoms, 135 k-points, bands at 6 k-points): 76 s on 16 vCPUs (AMD EPYC).", "Our DFT code, r²SCAN single point with band energies (5 atoms, 144 k-points, bands at 4 k-points): 7 s on 4 vCPUs (AMD EPYC).", "Our DFT code, r²SCAN DFPT Γ-point phonons, permittivity and Born charges with their ground state (5 atoms, 135 k-points, further k-points of its own for the field's response): 27 s on 16 vCPUs (AMD EPYC).", "pydefect, finite-size charge corrections, 13 runs: 2 to 4 s each on 4 vCPUs (AMD EPYC), summing to 33 s.", "Its runs, timed or not, include those on the perfect crystal, and the semilocal search for the defect's structures."]}}